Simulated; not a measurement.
{"formula": "C8H15F3N4O4", "space_group": "P2_1", "property": "Bader charges", "method": {"name": "r²SCAN+rVV10, with Bader's analysis of the density", "program": "our DFT code", "known_error": "In our tests on over 100 crystals, our DFT code's and VASP's mean charges of an element differed by 0.01 e in the median, and by about 0.3 e at most, in perchlorates, where our DFT code's match a calculation with all the electrons."}, "notes": ["Sites are numbered by element in the order of the structure's list, and are given only where an element's atoms differ by 0.05 e or more.", "A Bader charge is not an oxidation state: in a salt it's usually smaller, and in an alloy it also counts how the atoms share the space.", "Our own script averages the atoms' charges, and gives any maximum of the density on a bond between two like atoms of a non-metal or metalloid to those atoms.", "The remaining notes are on the crystal's structure and ground state.", "In a crystal of molecules, the gap in r²SCAN+rVV10 was typically 35 to 45% narrower than by G₀W₀ in our tests."], "values": {"mean_charges_e": {"C": 1.0, "H": 0.29, "O": -1.28, "N": -1.29, "F": -0.68}, "charges_of_unlike_sites_e": {"C1": 0.38, "C2": 0.03, "C3": 1.82, "C4": 0.02, "C5": 0.31, "C6": 1.86, "C7": 1.76, "C8": 1.85, "H1": 0.04, "H2": 0.51, "H3": 0.01, "H4": 0.05, "H5": 0.51, "H6": 0.02, "H7": 0.49, "H8": 0.02, "H9": 0.06, "H10": 0.04, "H11": 0.52, "H12": 0.5, "H13": 0.51, "H14": 0.51, "H15": 0.51, "N1": -1.35, "N2": -1.32, "N3": -1.34, "N4": -1.17}, "mean_basin_volumes_Å3": {"C": 6.0, "H": 4.5, "O": 17.6, "N": 14.9, "F": 15.0}}, "structure": {"cell": {"a": 10.472, "b": 5.642, "c": 10.346, "beta": 105.54}, "sites": [["C", "2a", 0.0006, 0.0005, 0.2526], ["C", "2a", 0.0797, 0.8998, 0.161], ["C", "2a", 0.1633, 0.2003, 0.7236], ["C", "2a", 0.214, 0.0224, 0.1905], ["C", "2a", 0.2846, 0, 0.0801], ["C", "2a", 0.3034, 0.6327, 0.565], ["C", "2a", 0.3369, 0.7526, 0.0634], ["C", "2a", 0.3588, 0.4418, 0.4862], ["H", "2a", -0.0108, 0.1918, 0.2373], ["H", "2a", 0.0231, 0.6175, 0.3968], ["H", "2a", 0.0236, 0.9305, 0.0566], ["H", "2a", 0.0535, 0.974, 0.3578], ["H", "2a", 0.1086, 0.9335, 0.5907], ["H", "2a", 0.0919, 0.7082, 0.1744], ["H", "2a", 0.1982, 0.4691, 0.8571], ["H", "2a", 0.1992, 0.2125, 0.2029], ["H", "2a", 0.216, 0.049, 0.9842], ["H", "2a", 0.2785, 0.9592, 0.2856], ["H", "2a", 0.3142, -0.0328, 0.7271], ["H", "2a", 0.3631, 0.2326, 0.809], ["H", "2a", 0.3552, 0.3436, 0.0915], ["H", "2a", 0.4526, 0.1525, 0.0391], ["H", "2a", 0.4596, 0.1565, 0.2004], ["O", "2a", 0.1895, 0.704, 0.5076], ["O", "2a", 0.252, 0.59, 0.0306], ["O", "2a", 0.3757, 0.6908, 0.6768], ["O", "2a", 0.4595, 0.7277, 0.0829], ["N", "2a", 0.0739, 0.0706, 0.6364], ["N", "2a", 0.132, 0.403, 0.7739], ["N", "2a", 0.2878, 0.122, 0.7649], ["N", "2a", 0.3953, 0.1733, 0.1058], ["F", "2a", 0.2896, 0.2384, 0.4804], ["F", "2a", 0.3476, 0.5087, 0.3586], ["F", "2a", 0.4864, 0.3918, 0.5429]], "relaxed_in": "r²SCAN+rVV10", "starting_structure": "a measured one from the Crystallography Open Database"}, "ground_state": {"method": "r²SCAN+rVV10", "program": "our DFT code", "energy_above_hull_meV_per_atom": 174, "magnetic_order": "none"}, "notes_on_the_results": {"notes": ["The remaining notes are on the crystal's structure and ground state.", "Its volume ends 6% smaller than in the measured structure from which it began. The calculation leaves out thermal and zero-point expansion."]}, "run_times": {"this_property": ["Our DFT code, r²SCAN+rVV10 single point with Bader charges (68 atoms, 72 k-points): 90 s on 16 vCPUs (Intel Xeon)."]}}